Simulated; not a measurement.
{"formula": "Zr13S24", "space_group": "P-1", "property": "electric field gradients and quadrupole couplings", "method": {"name": "r²SCAN", "program": "dft", "known_error": "In our tests on 74 crystals, 83 quadrupole couplings of various elements lay typically 10% from the measured ones, and within 25% four times in five, though small ones can be far off."}, "notes": ["The gradients are for atoms at rest. Vzz is the tensor's principal value of largest size. A coupling is the size of eQVzz/h, for the isotope's tabulated quadrupole moment Q (Stone, IAEA, INDC(NDS)-0833, 2021). A site's number counts its element's sites in the structure's order."], "caution": "Some of these results are doubtful; see the notes after them.", "values": {"sites": {"Zr1": {"Vzz_1e21_V_per_m2": -10.3, "asymmetry": 0.02, "isotope": "91Zr", "quadrupole_coupling_size_MHz": 43.9, "highest_NQR_line_MHz": 13.2}, "Zr2": {"Vzz_1e21_V_per_m2": 4.89, "asymmetry": 0.53, "isotope": "91Zr", "quadrupole_coupling_size_MHz": 20.8, "highest_NQR_line_MHz": 5.95}, "Zr3": {"Vzz_1e21_V_per_m2": 5.28, "asymmetry": 0.34, "isotope": "91Zr", "quadrupole_coupling_size_MHz": 22.5, "highest_NQR_line_MHz": 6.59}, "Zr4": {"Vzz_1e21_V_per_m2": 2.75, "asymmetry": 0.56, "isotope": "91Zr", "quadrupole_coupling_size_MHz": 11.7, "highest_NQR_line_MHz": 3.33}, "Zr5": {"Vzz_1e21_V_per_m2": 3.18, "asymmetry": 0.51, "isotope": "91Zr", "quadrupole_coupling_size_MHz": 13.5, "highest_NQR_line_MHz": 3.88}, "Zr6": {"Vzz_1e21_V_per_m2": 3.16, "asymmetry": 0.45, "isotope": "91Zr", "quadrupole_coupling_size_MHz": 13.5, "highest_NQR_line_MHz": 3.9}, "Zr7": {"Vzz_1e21_V_per_m2": -4.02, "asymmetry": 0.04, "isotope": "91Zr", "quadrupole_coupling_size_MHz": 17.1, "highest_NQR_line_MHz": 5.13}, "Zr8": {"Vzz_1e21_V_per_m2": 3.01, "asymmetry": 0.37, "isotope": "91Zr", "quadrupole_coupling_size_MHz": 12.8, "highest_NQR_line_MHz": 3.75}, "S1": {"Vzz_1e21_V_per_m2": 1.49, "asymmetry": 0.45, "Vzz_axis": "towards a neighbouring Zr", "isotope": "33S", "quadrupole_coupling_size_MHz": 2.51, "highest_NQR_line_MHz": 1.3}, "S2": {"Vzz_1e21_V_per_m2": -0.39, "asymmetry": 0.58, "Vzz_axis": "at 60° to its shortest bond (to Zr)", "isotope": "33S", "quadrupole_coupling_size_MHz": 0.647, "highest_NQR_line_MHz": 0.341}, "S3": {"Vzz_1e21_V_per_m2": 0.92, "asymmetry": 0.61, "Vzz_axis": "at 79° to its shortest bond (to Zr)", "isotope": "33S", "quadrupole_coupling_size_MHz": 1.54, "highest_NQR_line_MHz": 0.816}, "S4": {"Vzz_1e21_V_per_m2": 1.49, "asymmetry": 0.3, "Vzz_axis": "towards a neighbouring Zr", "isotope": "33S", "quadrupole_coupling_size_MHz": 2.51, "highest_NQR_line_MHz": 1.27}, "S5": {"Vzz_1e21_V_per_m2": 1.42, "asymmetry": 0.17, "Vzz_axis": "towards a neighbouring Zr", "isotope": "33S", "quadrupole_coupling_size_MHz": 2.39, "highest_NQR_line_MHz": 1.2}, "S6": {"Vzz_1e21_V_per_m2": -0.62, "asymmetry": 0.72, "Vzz_axis": "towards a neighbouring Zr", "isotope": "33S", "quadrupole_coupling_size_MHz": 1.03, "highest_NQR_line_MHz": 0.559}, "S7": {"Vzz_1e21_V_per_m2": 0.51, "asymmetry": 0.82, "Vzz_axis": "towards a neighbouring Zr", "isotope": "33S", "quadrupole_coupling_size_MHz": 0.851, "highest_NQR_line_MHz": 0.471}, "S8": {"Vzz_1e21_V_per_m2": 0.58, "asymmetry": 0.64, "Vzz_axis": "at 90° to its shortest bond (to Zr)", "isotope": "33S", "quadrupole_coupling_size_MHz": 0.972, "highest_NQR_line_MHz": 0.519}, "S9": {"Vzz_1e21_V_per_m2": 0.44, "asymmetry": 0.43, "Vzz_axis": "at 55° to its shortest bond (to Zr)", "isotope": "33S", "quadrupole_coupling_size_MHz": 0.744, "highest_NQR_line_MHz": 0.384}, "S10": {"Vzz_1e21_V_per_m2": 0.65, "asymmetry": 0.42, "Vzz_axis": "at 89° to its shortest bond (to Zr)", "isotope": "33S", "quadrupole_coupling_size_MHz": 1.1, "highest_NQR_line_MHz": 0.565}, "S11": {"Vzz_1e21_V_per_m2": 0.98, "asymmetry": 0.19, "Vzz_axis": "at 47° to its shortest bond (to Zr)", "isotope": "33S", "quadrupole_coupling_size_MHz": 1.65, "highest_NQR_line_MHz": 0.827}, "S12": {"Vzz_1e21_V_per_m2": 1.07, "asymmetry": 0.48, "Vzz_axis": "at 64° to its shortest bond (to Zr)", "isotope": "33S", "quadrupole_coupling_size_MHz": 1.79, "highest_NQR_line_MHz": 0.929}}}, "structure": {"cell": {"a": 9.53, "b": 9.534, "c": 11.012, "alpha": 67.29, "beta": 67.23, "gamma": 83.78}, "sites": [["Zr", "1a", 0, 0, 0], ["Zr", "1c", 0, 0.5, 0], ["Zr", "1d", 0.5, 0, 0], ["Zr", "2i", 0.0055, 0.5044, 0.6602], ["Zr", "2i", 0.249, 0.2577, 0.1667], ["Zr", "2i", 0.2505, 0.2561, 0.4959], ["Zr", "2i", 0.2598, 0.2594, 0.8271], ["Zr", "2i", 0.4916, 0.0012, 0.3346], ["S", "2i", 0.0386, 0.7077, 0.0849], ["S", "2i", 0.0368, 0.7044, 0.4175], ["S", "2i", 0.0362, 0.7026, 0.7546], ["S", "2i", 0.2089, 0.0445, 0.0815], ["S", "2i", 0.2109, 0.0447, 0.7499], ["S", "2i", 0.211, 0.0501, 0.4128], ["S", "2i", 0.2853, 0.4574, 0.2527], ["S", "2i", 0.288, 0.4582, 0.9194], ["S", "2i", 0.2906, 0.4583, 0.5818], ["S", "2i", 0.4586, 0.7967, 0.2481], ["S", "2i", 0.4664, 0.7987, 0.5779], ["S", "2i", 0.4653, 0.7986, 0.913]], "relaxed_in": "r²SCAN", "starting_structure": "a guess, made by putting other elements into another crystal's structure, and relaxing or resizing it with learned potentials"}, "ground_state": {"method": "r²SCAN", "program": "dft", "energy_above_hull_meV_per_atom": 16, "magnetic_order": "none"}, "notes_on_the_results": {"notes": ["By Löwdin's projections, S1's p orbital along the axis of Vzz holds 1.53 electrons, and the two across it 1.58 each on average; S4's p orbital along the axis of Vzz holds 1.54 electrons, and the two across it 1.58 each on average; S5's p orbital along the axis of Vzz holds 1.54 electrons, and the two across it 1.59 each on average. These counts move charge from anions to cations, so they compare only between sites with like neighbours, and to about 0.03 electron. In our tests an imbalance of under 0.2 electron followed the gradient poorly.", "At Zr1, Zr2, Zr3, Zr4, Zr5, Zr6, Zr7 and Zr8, a coarser mesh of k-points may change the gradient by up to a quarter, or by 0.04 × 10²¹ V/m² where it is small.", "Where the asymmetry is near 1, Vzz's sign and axis say little.", "The remaining notes are on the crystal's structure and ground state.", "The ground state's Fermi level lies about 0.6 eV above a gap of about 1.1 eV, with 4 electrons between them for every 37 atoms."]}, "run_times": {"this_property": ["r²SCAN single point with electric field gradients, 2 runs (37 atoms): 39 s (80 k-points) and 63 s (144 k-points) on 16 vCPUs (AMD EPYC).", "r²SCAN single point (37 atoms, 294 k-points): 3.3 min on 16 vCPUs (AMD EPYC).", "Together these used 80 vCPU-minutes."]}}